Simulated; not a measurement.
{"formula": "CaMg14FeO16", "space_group": "Pmmm", "property": "band gap and magnetic moments under pressure", "method": {"name": "r²SCAN+U (U = 2.5 eV on Fe), from cells of slightly less and more volume with the shape and atoms relaxed, at 0 K", "program": "dft", "known_error": "In our tests of r²SCAN on nine mostly stiff crystals without moments, the gap's dE/d ln V was on average 1.0 eV from the measured one and its dE/dP 7 meV per GPa, though a soft crystal's error per GPa can be many times that, and those tests say nothing of a magnet's slopes."}, "notes": ["The remaining notes are on the crystal's structure and ground state.", "In our tests on oxides, the gap in r²SCAN with a U missed measured ones by 0.5 eV on average, and was about as often too wide as too narrow.", "r²SCAN+U can choose the wrong magnetic order, or give one to a crystal that really has none."], "caution": "The crystal's structure or ground state is in some doubt; see the notes after the results.", "values": {"gap_slope_with_pressure_meV_per_GPa": 37.4, "gap_slope_with_log_volume_eV": -6.03, "least_direct_gap_slope_with_log_volume_eV": null, "log_moment_slope_with_log_volume": 0.03, "hydrostatic_bulk_modulus_GPa": 161}, "structure": {"cell": {"a": 4.289, "b": 8.482, "c": 8.532}, "sites": [["Ca", "1a", 0, 0, 0], ["Mg", "1c", 0, 0, 0.5], ["Mg", "1g", 0, 0.5, 0.5], ["Mg", "2o", 0.5, 0.2558, 0], ["Mg", "2p", 0.5, 0.2513, 0.5], ["Mg", "2s", 0.5, 0, 0.2561], ["Mg", "2t", 0.5, 0.5, 0.2502], ["Mg", "4u", 0, 0.2536, 0.2552], ["Fe", "1e", 0, 0.5, 0], ["O", "1b", 0.5, 0, 0], ["O", "1d", 0.5, 0, 0.5], ["O", "1f", 0.5, 0.5, 0], ["O", "1h", 0.5, 0.5, 0.5], ["O", "2m", 0, 0.2622, 0], ["O", "2n", 0, 0.2511, 0.5], ["O", "2q", 0, 0, 0.2635], ["O", "2r", 0, 0.5, 0.2601], ["O", "4v", 0.5, 0.25, 0.2495]], "relaxed_in": "r²SCAN+U (U = 2.5 eV on Fe)", "starting_structure": "a calculated one from the Materials Project"}, "ground_state": {"method": "r²SCAN+U", "program": "dft", "energy_above_hull_meV_per_atom": 42, "band_gap_eV": 3.03, "magnetic_order": "antiferromagnetic"}, "notes_on_the_results": {"notes": ["With 2% less and more volume (steps of 0.02 in ln V), and the shape and atoms relaxed, in the same magnetic order, the pressure changes by +3.36 and −3.09 GPa, which is a bulk modulus of 161 GPa. Each 1% of volume changes a by 0.35%, b by 0.31% and c by 0.34%.", "The r²SCAN+U gap changes by +123 meV when squeezed and by −118 meV when stretched, so dE/d ln V is −6.03 eV and dE/dP is 37.4 meV per GPa.", "The least direct gap is given no slope, since the cell folds the bands of a smaller one.", "The integral of the spin density's size, which is 0.12 μB per atom, changes by −0.06% when squeezed and by +0.06% when stretched, so d ln m/d ln V is 0.03.", "The remaining notes are on the crystal's structure and ground state.", "The lowest calculated mixture of competing phases rests on the fitted energy of Fe, with which that metal's compounds are usually off by 0.1 eV for each of its atoms, and seldom by over 0.3. Alloys and other metal-rich compounds of Fe are left out in r²SCAN+U, and one of them might lower the mixture."]}, "run_times": {"this_property": ["r²SCAN+U relaxation in a fixed cell, 6 runs (64 atoms, 81 k-points, spin-polarised): from 61 s (1 step) to 93 s (4 steps) on 16 vCPUs (AMD EPYC), summing to 7.7 min.", "r²SCAN+U single point with band energies, 3 runs (64 atoms, 81 k-points, bands at 13 k-points, spin-polarised): 46 to 55 s each on 16 vCPUs (AMD EPYC), summing to 2.5 min.", "Together these used 2.7 vCPU-hours."]}}